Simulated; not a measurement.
{"material": "amorphous Bi₅₆Si₃₉Zr₅ oxide", "family": "optical oxide films and glasses", "design": {"base": "Bi", "second": "Zr", "second_percent": 5, "third": "Si", "third_percent": 39, "fourth": null, "fourth_percent": 0}, "nominal_atomic_percent": {"Bi": 20.59, "O": 63.24, "Si": 14.34, "Zr": 1.84}, "method": "One cell of this glass, which learned potentials quenched from the melt and DFT then relaxed. One cell's values scatter about the glass's. Springs kept the hot anions from pairing. So fast a quench leaves more disorder than a real glass has, and the composition may really crystallise or unmix. VASP then calculated the cells in r²SCAN+rVV10 at one k-point, without spin. A cell counts as relaxed if no force is over 0.15 eV/Å. A learned potential proposes how the ions follow a strain or a field, and directions in which it slides are pinned. That can leave one cell's modulus a fifth too high. The moduli are Voigt's averages, an upper bound. Neighbours are counted within 1.32 times the cation's usual distance to its three nearest anions, and their means are over the cations. The mean bond length averages each kind of bond's median. The formation energy is from the elements' crystals and molecules, whose runs had their own cutoff and k-meshes, with no correction. The electrons' responses are plain r²SCAN's. The spectrum is of independent electrons on a finer mesh, with the empty bands raised by HSE06's shift. Tauc's line is fitted where α is 30,000 to 200,000 per cm, and no gap is given where it ends well below the cells' lowest transitions. The index is at 633 nm, from ε∞ in a finite field, with that spectrum's dispersion.", "check_against_measurements": {"summary": "Against measurements on dense films and bulk glasses of oxides and oxynitrides, this method's mean error, and its root-mean-square error in a change, were: density 1% low and 5% (45 cases); Young's modulus 18% low and 21% (29 cases); index 1% high and 3% (34 cases); dielectric constant κ 3% low and 37% (76 cases); Tauc gap 13% low and 23% (31 cases, and 1 with no value). Over amorphous materials of all sorts, they were 1% high and 2% for 50 bond lengths, and 1% high and 13% for 53 coordination numbers. No formation energy or thermal conductivity was compared.", "properties": {"density": {"bar": "met", "least_change_taken_as_resolved": "12%"}, "Young's modulus": {"bar": "missed, with an error in a change of 21% (23% among films), against a bar of 11% and 64% for predicting no change", "least_change_taken_as_resolved": "26%"}, "refractive index": {"bar": "missed, with an error in a change of 4.1% among films, against a bar of 3.5% and 19% for predicting no change", "least_change_taken_as_resolved": "7%"}, "dielectric constant κ": {"bar": "missed, with an error in a change of 37% (45% among films), against a bar of 15% and 90% for predicting no change", "least_change_taken_as_resolved": "57%"}, "Tauc gap": {"bar": "missed, with an error in a change of 23%, against a bar of 9% and 39% for predicting no change", "least_change_taken_as_resolved": "26%"}, "mean bond length": {"bar": "missed, with an error in a change of 2.7% among films, against a bar of 2% and 22% for predicting no change", "least_change_taken_as_resolved": "4%"}, "mean coordination number": {"bar": "missed, with an error in a change of 13% (15% among films), against a bar of 10% and 69% for predicting no change", "least_change_taken_as_resolved": "17%"}}}, "atoms_in_the_cell": {"Bi": 20, "O": 62, "Si": 14, "Zr": 2}, "density_g_per_cm3": 6.284, "youngs_modulus_gpa": 45.194, "mean_coordination": 4.611, "mean_bond_length_angstrom": 2.044, "formation_energy_ev_per_atom": -2.178, "bulk_modulus_gpa": 38.312, "shear_modulus_gpa": 17.337, "failures": [], "structure_from_the_learned_potential": {"cubic_cell_side_angstrom": 11.6, "positions_angstrom": {"Bi": [[6.466, 10.727, 9.187], [8.835, 0.76, 6.237], [9.83, 2.546, 10.194], [0.61, 4.949, 9.47], [11.271, 9.586, 3.894], [3.943, 1.093, 5.015], [2.218, 8.79, 9.666], [3.504, 9.663, 1.832], [10.644, 10.705, 11.449], [6.782, 4.764, 10.429], [6.501, 11.579, 3.156], [5.921, 4.184, 5.49], [6.403, 7.076, 7.604], [5.085, 3.007, 1.737], [6.198, 7.617, 3.99], [0.679, 6.629, 5.979], [1.351, 2.521, 0.992], [9.195, 5.484, 4.937], [8.88, 7.891, 10.999], [3.613, 3.184, 8.076]], "O": [[0.901, 3.751, 7.328], [2.535, 8.429, 7.536], [7.426, 6.6, 5.73], [1.872, 10.994, 9.616], [2.128, 3.795, 11.021], [5.966, 10.926, 5.245], [8.162, 3.115, 0.005], [11.127, 6.615, 1.106], [2.254, 6.211, 9.909], [0.489, 1.321, 8.288], [0.854, 1.696, 5.664], [5.451, 2.394, 8.743], [5.005, 3.961, 11.34], [9.173, 9.474, 0.698], [1.102, 11.166, 4.068], [7.58, 5.926, 0.526], [9.46, 4.716, 1.998], [4.489, 11.226, 2.785], [0.454, 4.243, 1.736], [2.234, 6.904, 1.098], [5.502, 8.378, 5.964], [6.539, 1.263, 1.109], [4.124, 3.086, 5.995], [3.628, 4.844, 1.879], [3.519, 10.04, 5.636], [4.924, 6.667, 11.025], [0.915, 8.445, 2.6], [7.651, 9.582, 7.846], [7.081, 2.692, 6.57], [11.428, 1.782, 3.182], [5.048, 10.396, 7.709], [7.86, 6.285, 3.163], [5.316, 8.789, 1.095], [8.948, 1.521, 2.085], [8.792, 0.717, 11.153], [10.056, 5.556, 6.942], [5.509, 5.124, 7.35], [9.811, 8.166, 7.281], [8.308, 6.536, 8.742], [9.653, 0.123, 4.209], [10.523, 4.598, 11.131], [5.661, 1.803, 3.875], [1.822, 5.837, 4.456], [10.169, 2.319, 6.822], [2.448, 1.793, 3.608], [10.679, 6.895, 4.6], [1.464, 10.824, 7.038], [0.547, 8.798, 0.001], [4.885, 6.014, 4.151], [6.819, 4.034, 2.295], [7.89, 3.375, 9.015], [10.983, 6.715, 9.116], [3.832, 8.25, 3.293], [9.606, 9.502, 9.57], [11.279, 1.803, 0.032], [3.053, 1.165, 7.852], [7.566, 0.845, 8.291], [10.833, 11.122, 2.003], [1.131, 8.742, 5.405], [4.269, 9.148, 10.313], [9.94, 10.809, 7.186], [6.809, 8.5, 10.48]], "Si": [[1.034, 1.185, 4.146], [9.292, 9.563, 7.968], [6.956, 2.371, 8.154], [7.889, 5.208, 1.943], [8.062, 1.631, 0.707], [10.178, 0.762, 2.825], [0.76, 7.702, 1.165], [10.791, 5.001, 1.099], [5.339, 8.241, 11.158], [9.766, 6.698, 8.043], [2.171, 9.524, 6.405], [5.078, 9.933, 6.167], [0.183, 2.338, 7.006], [1.749, 0.265, 8.267]], "Zr": [[3.344, 5.401, 11.493], [3.11, 6.361, 3.146]]}}, "structure_relaxed_by_dft": {"cubic_cell_side_angstrom": 11.494, "positions_angstrom": {"Bi": [[6.469, 10.659, 9.185], [8.767, 0.763, 6.179], [9.73, 2.446, 10.007], [0.579, 4.894, 9.357], [11.136, 9.477, 3.887], [3.878, 1.08, 4.96], [2.158, 8.747, 9.593], [3.442, 9.554, 1.856], [10.565, 10.609, 11.327], [6.702, 4.667, 10.276], [6.483, 11.487, 3.166], [5.892, 4.161, 5.339], [6.284, 7.032, 7.547], [4.967, 2.902, 1.701], [6.084, 7.584, 3.902], [0.671, 6.568, 6.021], [1.348, 2.447, 0.945], [9.104, 5.424, 4.898], [8.807, 7.78, 10.918], [3.651, 3.281, 7.974]], "O": [[0.96, 3.807, 7.203], [2.554, 8.307, 7.45], [7.329, 6.524, 5.689], [1.869, 10.994, 9.619], [2.055, 3.749, 10.846], [5.937, 10.946, 5.312], [8.005, 3.013, 11.397], [10.989, 6.531, 1.041], [2.22, 6.199, 9.817], [0.526, 1.403, 8.218], [0.95, 1.707, 5.597], [5.514, 2.498, 8.705], [4.887, 3.886, 11.195], [9.108, 9.358, 0.753], [1.109, 11.066, 4.028], [7.516, 5.861, 0.478], [9.354, 4.615, 1.967], [4.447, 11.102, 2.853], [0.479, 4.2, 1.706], [2.207, 6.806, 1.097], [5.475, 8.352, 5.899], [6.436, 1.14, 1.069], [4.082, 3.106, 5.878], [3.551, 4.733, 1.872], [3.507, 10.005, 5.607], [4.883, 6.596, 10.9], [0.902, 8.306, 2.606], [7.596, 9.542, 7.754], [7.059, 2.634, 6.439], [11.277, 1.787, 3.169], [4.985, 10.255, 7.751], [7.76, 6.217, 3.118], [5.295, 8.624, 1.195], [8.84, 1.485, 2.011], [8.674, 0.609, 10.999], [9.993, 5.487, 6.92], [5.416, 5.057, 7.257], [9.723, 8.083, 7.194], [8.18, 6.495, 8.679], [9.487, 0.077, 4.126], [10.408, 4.472, 10.998], [5.618, 1.844, 3.827], [1.782, 5.677, 4.507], [10.126, 2.364, 6.676], [2.422, 1.8, 3.46], [10.578, 6.864, 4.583], [1.48, 10.732, 7.056], [0.582, 8.72, 0.004], [4.814, 5.92, 4.108], [6.714, 3.964, 2.233], [7.968, 3.469, 8.801], [10.828, 6.696, 9.112], [3.754, 8.128, 3.339], [9.52, 9.41, 9.492], [11.125, 1.72, 0.043], [3.094, 1.213, 7.796], [7.609, 0.904, 8.267], [10.788, 11.015, 1.98], [1.118, 8.68, 5.371], [4.145, 9.116, 10.411], [9.937, 10.716, 7.118], [6.718, 8.484, 10.393]], "Si": [[1.035, 1.192, 4.068], [9.237, 9.49, 7.886], [6.987, 2.418, 8.042], [7.789, 5.135, 1.901], [7.943, 1.544, 0.637], [10.066, 0.74, 2.772], [0.739, 7.601, 1.153], [10.679, 4.905, 1.062], [5.278, 8.165, 11.116], [9.648, 6.64, 7.996], [2.17, 9.448, 6.368], [5.054, 9.897, 6.182], [0.241, 2.384, 6.9], [1.786, 0.332, 8.239]], "Zr": [[3.304, 5.329, 11.373], [3.005, 6.236, 3.151]]}}, "run_times": ["melt and quench on the learned potential PET-MAD-S 1.6 (with VASP's single points, to correct its pressure), 6 runs (98 to 103 atoms): 7,992 to 8,817 s each on 4 vCPUs (AMD EPYC).", "r²SCAN+rVV10 relaxation in VASP, 6 runs (98 to 103 atoms): 423 to 1,678 s each on 16 vCPUs (AMD EPYC, Intel Xeon).", "r²SCAN response to a field in VASP, 4 runs (98 to 103 atoms): 789 to 1,918 s each on 16 vCPUs (AMD EPYC, Intel Xeon).", "r²SCAN response to a field in VASP (again, by damped steps, as the Born charges had missed their sum rule), with no result: 3,203 s on 16 vCPUs (AMD EPYC).", "r²SCAN+rVV10 force constants in VASP, 4 runs (98 to 103 atoms): 611 to 749 s each on 16 vCPUs (AMD EPYC).", "r²SCAN+rVV10 elastic constants in VASP, 6 runs (98 to 103 atoms): 673 to 3,742 s each on 16 vCPUs (AMD EPYC, Intel Xeon).", "HSE06 levels in VASP, 4 runs (98 to 103 atoms): 207 to 325 s each on 16 vCPUs (AMD EPYC, Intel Xeon).", "r²SCAN optical spectrum in VASP, 4 runs (98 to 103 atoms): 563 to 760 s each on 16 vCPUs (AMD EPYC).", "r²SCAN response to a field in VASP (again, by damped steps, as the Born charges had missed their sum rule), 3 runs (98 to 103 atoms): 1,310 to 2,307 s each on 16 vCPUs (AMD EPYC, Intel Xeon)."]}